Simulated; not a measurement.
{"formula": "RbK4CuAs2", "space_group": "P6_3/mmc", "property": "effective masses", "method": {"name": "r²SCAN+rVV10 without spin–orbit coupling or phonons, as the bare bands' conductivity masses, averaged over each edge's carriers at 300 K", "program": "The DFT code and BoltzTraP2 26.3.1", "known_error": "We have no test on bands as narrow as its holes', whose masses depend strongly on the functional, and whose real carriers often hop as small polarons, while in our tests the electrons' masses of 12 semiconductors were 8% off HSE06's."}, "notes": ["A carrier's mass is the harmonic mean over directions.", "The distance to the next band is the least at one k-point, among the states within 0.1 eV of the edge."], "caution": "The crystal's structure or ground state is in some doubt; see the notes after the results.", "values": {"electron_mass_mₑ": 0.25, "electron_masses_by_direction_mₑ": {"in the ab plane": 0.3, "along c": 0.19}, "electron_density_of_states_mass_mₑ": 0.26, "effective_density_of_conduction_states_at_300_K_per_cm3": 3.4e+18, "conduction_bottom_at": "Γ", "distance_to_the_next_conduction_band_eV": 0.82, "hole_mass_mₑ": 4.5, "hole_masses_by_direction_mₑ": {"in the ab plane": 3.4, "along c": 14}, "hole_density_of_states_mass_mₑ": 13, "effective_density_of_valence_states_at_300_K_per_cm3": 1.2e+21, "valence_top_at": "M", "distance_to_the_next_valence_band_eV": 0.0}, "structure": {"cell": {"a": 5.736, "c": 18.634}, "sites": [["Rb", "2c", "1/3", "2/3", 0.25], ["K", "4e", 0, 0, 0.145], ["K", "4f", "1/3", "2/3", 0.0494], ["Cu", "2d", "1/3", "2/3", 0.75], ["As", "4f", "1/3", "2/3", 0.6262]], "relaxed_in": "r²SCAN+rVV10", "starting_structure": "a calculated one, made by putting other elements into a structure from the Materials Project or the Crystallography Open Database and relaxing it with the learned potential PET-OMat"}, "ground_state": {"method": "r²SCAN+rVV10", "program": "dft", "energy_above_hull_meV_per_atom": 1, "magnetic_order": "none"}, "notes_on_the_results": {"notes": ["The remaining notes are on the crystal's structure and ground state.", "At its size, the gap in r²SCAN+rVV10 is typically 20 to 40% too narrow, by our tests, and can be under half the real one."]}, "run_times": {"this_property": ["r²SCAN+rVV10 single point with band energies, 5 runs (16 atoms, 72 k-points): from 8 s (bands at 16 k-points) to 61 s (bands at 320 k-points) on 16 vCPUs, summing to 2.3 min.", "r²SCAN+rVV10 single point with band energies, 2 runs (16 atoms, 72 k-points): 21 s (bands at 1 k-point) and 33 s (bands at 3 k-points) on 4 vCPUs (Intel Xeon).", "BoltzTraP2, band interpolation and Boltzmann transport (16 atoms, 6 bands, 94 irreducible k-points): 8 s on 4 vCPUs (AMD EPYC).", "Together these used 40 vCPU-minutes."]}}